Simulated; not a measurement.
{"formula": "MgCoPd6", "space_group": "P4/mmm", "property": "electric field gradients and quadrupole couplings", "method": {"name": "r²SCAN", "program": "our DFT code", "known_error": "In our tests on 74 crystals, none a known magnet or with a U, 83 quadrupole couplings lay typically 10% from the measured ones, but small ones can be far off, and in four salts with nearly degenerate d orbitals Fe's Mössbauer splittings were mostly 1.6 to 3 times too large."}, "notes": ["The gradients are for atoms at rest. Vzz is the tensor's principal value of largest size. A coupling is the size of eQVzz/h, for the isotope's tabulated quadrupole moment Q (Stone, IAEA, INDC(NDS)-0833, 2021). A site's number counts its element's sites in the structure's order.", "The gradients are those of the magnetic state, whose order, uneven filling of the orbitals or slight distortion can give a site a gradient or an asymmetry that the structure's symmetry forbids. Where it makes a site's atoms differ, the largest is given. An NQR line leaves out the hyperfine field of that order, which would split it.", "The remaining notes are on the crystal's structure and ground state.", "r²SCAN puts the magnetic metals Cr, Fe and Co too low in energy beside many of their compounds, so one that has been made can seem unstable, most of all where that element is among its competing phases.", "r²SCAN can give a metal moments that are too large, or that the real one lacks, and can choose the wrong order."], "caution": "Some of these results are doubtful; see the notes after them.", "structure": {"cell": {"a": 3.865, "c": 7.87}, "sites": [["Mg", "1a", 0, 0, 0], ["Co", "1b", 0, 0, 0.5], ["Pd", "1c", 0.5, 0.5, 0], ["Pd", "1d", 0.5, 0.5, 0.5], ["Pd", "4i", 0, 0.5, 0.2573]], "relaxed_in": "r²SCAN", "starting_structure": "a calculated one from the Alexandria database"}, "values": {"sites": {"Mg": {"Vzz_1e21_V_per_m2": 0.14, "asymmetry": 0.0, "isotope": "25Mg", "quadrupole_coupling_size_MHz": 0.662, "highest_NQR_line_MHz": 0.199}, "Co": {"Vzz_1e21_V_per_m2": -2.74, "asymmetry": 0.0, "Vzz_axis": "along c", "isotope": "59Co", "quadrupole_coupling_size_MHz": 27.9, "highest_NQR_line_MHz": 5.97}, "Pd1": {"Vzz_1e21_V_per_m2": -4.3, "asymmetry": 0.0, "isotope": "105Pd", "quadrupole_coupling_size_MHz": 68.7, "highest_NQR_line_MHz": 20.6}, "Pd2": {"Vzz_1e21_V_per_m2": -2.12, "asymmetry": 0.0, "isotope": "105Pd", "quadrupole_coupling_size_MHz": 33.9, "highest_NQR_line_MHz": 10.2}, "Pd3": {"Vzz_1e21_V_per_m2": -2.52, "asymmetry": 0.31, "isotope": "105Pd", "quadrupole_coupling_size_MHz": 40.1, "highest_NQR_line_MHz": 11.8}}}, "ground_state": {"method": "r²SCAN", "program": "our DFT code", "energy_above_hull_meV_per_atom": 33, "magnetic_order": "ferromagnetic"}, "notes_on_the_results": {"notes": ["By Löwdin's projections, Co's d orbitals hold 7.52 electrons, and dxy + dx²−y² − (dxz + dyz)/2 − dz² is −0.09, with z along the axis of Vzz. These counts move charge from anions to cations, so they compare only between sites with like neighbours, and to about 0.03 electron. A positive imbalance makes Vzz more positive, but uneven p orbitals, which aren't counted, often outweigh it.", "The gradient at Pd1, Pd2 and Pd3 is what is left of large parts that cancel. In our repeats of gradients over 0.3 × 10²¹ V/m² that passed our other checks, our DFT code's and VASP's sizes differed by over a quarter at 3 of 36 sites of Pd and 12 of 55 of Pt.", "At Mg, Pd1, Pd2 and Pd3, a coarser mesh of k-points may change the gradient by up to a quarter, or by 0.04 × 10²¹ V/m² where it is small."]}, "run_times": {"this_property": ["Our DFT code, r²SCAN single point with electric field gradients, 2 runs (8 atoms, spin-polarised): 39 s (1,568 k-points) and 68 s (3,388 k-points) on 16 vCPUs (AMD EPYC).", "Our DFT code, r²SCAN single point (8 atoms, 800 k-points, spin-polarised): 98 s on 4 vCPUs (AMD EPYC).", "Together these used 35 vCPU-minutes."]}}